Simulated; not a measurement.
{"formula": "Y2Ag2TeSe3", "space_group": "Cm", "property": "refractive index and optical absorption", "method": {"name": "r²SCAN+rVV10 by independent particles, moved to HSE06's gap, without excitons, local fields, phonons or spin–orbit coupling", "program": "dft", "known_error": "In our tests on 54 crystals with direct gaps over 1.2 eV, it missed the refractive index measured below the gap by 3% on average, while Abbe numbers were about a quarter too high, and absorption near the edge was often only half the measured."}, "notes": ["If p, d or f levels of Te form a band edge, spin–orbit coupling mixes them, which can brighten a weak or forbidden transition, though not one that parity forbids, and can shrink the spread between polarisations.", "The onsets share the error of HSE06's gap. In our tests on 80 compounds of Cu or Ag, HSE06 missed the measured gap by 0.35 eV on average, and was usually too narrow.", "The remaining notes are on the crystal's structure and ground state.", "r²SCAN+rVV10 puts Cu's and Ag's filled d levels too high, so such a compound's gap is typically 0.6 to 1.1 eV too narrow, and can close."], "caution": "Some of these results are doubtful; see the notes after them.", "values": {"refractive_index_at_long_wavelengths": 2.86, "electronic_permittivity": 8.16, "refractive_index_at_589_nm": 3.32, "refractive_index_at_589_nm_by_polarisation": {"along b": 3.26, "at 11° from a": 3.31, "at 12° from c": 3.4}, "birefringence_at_long_wavelengths": 0.084, "birefringence_at_589_nm": 0.147, "abbe_number": null, "onset_of_direct_absorption_at_1_per_μm_eV": 2.08, "onset_above_band_gap_eV": 0.57, "onset_of_direct_absorption_at_10_per_μm_eV": 2.76, "direct_absorption_at_589_nm_per_μm": 1.3, "efficiency_of_an_ideal_solar_cell_0.5_μm_thick_by_direct_absorption_percent": 15.1}, "structure": {"cell": {"a": 9.904, "b": 9.467, "c": 4.334, "beta": 90.99}, "sites": [["Ag", "4b", 0, 0.2491, 0], ["Y", "2a", 0.2572, 0, 0.236], ["Y", "2a", 0.7337, 0, 0.8144], ["Te", "2a", 0.9522, 0, 0.3224], ["Se", "2a", 0.5438, 0, 0.2957], ["Se", "4b", 0.2483, 0.2007, 0.7461]], "relaxed_in": "r²SCAN+rVV10", "starting_structure": "a calculated one from the Open Quantum Materials Database"}, "ground_state": {"method": "r²SCAN+rVV10", "program": "dft", "energy_above_hull_meV_per_atom": 65, "magnetic_order": "none"}, "notes_on_the_results": {"notes": ["Every transition is moved up by 0.43 eV, which makes the least direct gap 1.51 eV, as in HSE06. That is also its band gap.", "The transition across r²SCAN+rVV10's least direct gap, at Γ, is weak: its Kane energy 2|p|²/m is 0.06 eV, as a mean over polarisations. The first transition at that point whose mean Kane energy is 1 eV or more lies 0.53 eV higher.", "Direct absorption that is under 1 per μm, but can still matter in a thick piece, begins at the least direct gap of 1.51 eV.", "Some polarisation reaches 1 per μm at 2.04 eV, and at 2.37 eV all of them do, a spread of 0.33 eV. The first polarisation lies at 17° from c and the last along a, 76° apart.", "Up to 9 eV, the mean ε₂, smoothed by 0.1 eV, has peaks of 9.8 at 3.1 eV, 11 at 4.0 eV and 7.4 at 7.2 eV.", "Light of 589 nm lies above the direct gap, so the index there is the real part of a complex one, which we haven't tested and which can change fast with the wavelength. The mean index rises by 0.4341 from 656 to 486 nm, for an Abbe number of 5.4, which doesn't count, since the crystal absorbs at or near those wavelengths.", "Sunlight (AM1.5G) offers 28.7 mA/cm² above the band gap of 1.51 eV, of which a film 500 nm thick on a mirror, with no reflection at its front, absorbs 13.8. With only the radiative loss of a perfect absorber with that gap, a film's efficiency would be 15.1%."]}, "run_times": {"this_property": ["HSE06 single point with band energies (8 atoms, 90 k-points, bands at 4 k-points): 37 s on 16 vCPUs (AMD EPYC).", "r²SCAN+rVV10 single point with independent-particle optics (8 atoms, 80 k-points, 20-point k-mesh for the optics, 110 bands, k·p interpolation between the k-points): 68 s on 4 vCPUs (AMD EPYC).", "r²SCAN+rVV10 single point with independent-particle optics (8 atoms, 80 k-points, 1 k-point for the optics, 23 empty bands): 34 s on 4 vCPUs (AMD EPYC).", "Together these used 17 vCPU-minutes."]}}